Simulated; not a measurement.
{"material": "amorphous Nb₂O₅ on InAs", "family": "amorphous insulators on silicon, germanium and other cubic channels", "design": {"channel": "InAs", "host": "Nb", "guest": null, "share": 0.2, "nitrogen": 0}, "what": "one periodic stack of amorphous Nb₂O₅ and InAs(001), with two interfaces", "formula": "In48Nb42As40O117", "method": "A stack is periodic, with two abrupt interfaces on InAs(001), and has no native oxide, interlayer, hydrogen or fixed charge. Both of the channel's faces end in In. The insulator has just enough extra anions to take the electrons of the faces' cut bonds. The insulator was melted and quenched between the faces by the learned potential PET-MAD, with every mass set to 25 u, under restraints that keep the channel whole, its back bonds free of anions, the anions apart and the film unpolarised. Then r²SCAN relaxed it for up to about eight steps at one k-point, with the channel's inner planes held, and lined up the two sides by the potentials at their atoms. The insulator's edges are medians over 6 cells of the glass alone, which PET-MAD quenched and r²SCAN relaxed. They are from PBE0 with 1/ε∞ of exact exchange, in one snapshot of PET-MAD's zero-point and 300 K vibrations. The channel's edges are HSE06's at r²SCAN's lattice, with the valence edge raised as spin–orbit coupling raises r²SCAN's. The code is our DFT code, but for the channel's lattice and spin–orbit shift and the glass's ε∞, which are VASP's.", "check_against_measurements": {"summary": "This method failed its check, against internal photoemission from one group on 12 channels and photoemission from seven groups on silicon. Between channels, a change in the insulator's conduction edge over the channel's valence edge was 0.68 eV off (root mean square), where 0.5 was allowed and predicting no change gives 0.70. A change of insulator was 0.69 eV off for electrons, against 0.64, and 0.87 for holes, against 0.92. Without silica, both were about twice as far off as predicting no change. Against internal photoemission, the conduction edges of insulators other than silica lay 0.5 eV too low on silicon, on average, and 0.5 eV too high on germanium. Barriers for holes were 0.7 eV too high on average, and Al₂O₃'s and HfO₂'s on silicon 0.9 to 2.3 eV too high. Nine of the alloy channels weren't compared, SiGe among them. The channel's gap, which the barrier for electrons subtracts, is unchecked, as are the density, the permittivity and the bonds.", "properties": {}}, "caveats": ["The potential feels no long-range field, and it sets where the ions near the interface end up, and so the interface's dipole. Melting eight pairs again in r²SCAN moved their mean barriers by up to 0.7 eV, and the standard errors leave that out.", "A stack has a gap if r²SCAN gives it over 0.3 eV at its one k-point. The others are averaged in, and the mean is unsound if they are the majority.", "By our own rule, a cell is partly crystallised if its cations' strongest Bragg peak is over half a perfect crystal's. Glassy ones have 0.15 to 0.4 of it, and some lie between.", "The hybrid's gaps of these glasses can miss those of real films by about 2 eV either way. Silica's is 9.9 eV against a measured 8.9 (Afanas'ev and Stesmans, 2000)."], "this_stack": {"electron_barrier_ev": 1.959, "hole_barrier_ev": 3.073, "r2scan_gap_at_one_k_point_ev": 0.986}, "mean_of_all_stacks": {"electron_barrier_ev": 1.996, "hole_barrier_ev": 3.036, "percent_with_a_gap": 100.0}, "partly_crystallised": false, "strongest_bragg_peak_of_the_cations": 0.217, "mean_atom_of_the_channel_faces": {"bonds_to_insulator_anions": 2.75, "bonds_to_insulator_cations": 0.062, "bonds_along_the_face": 0.0, "share_with_under_four_bonds": 0.0}, "largest_force_left_ev_angstrom": 0.421, "quench_ps": 13.8, "structure_from_learned_potential": {"lattice_angstrom": [[12.219, 0.0, 0.0], [0.0, 12.219, 0.0], [0.0, 0.0, 39.061]], "sites_fractional": [["In", 0.9662, 0.9843, 0.3942], ["In", 0.2653, 0.2604, 0.3906], ["In", 0.9861, 0.5175, 0.3851], ["In", 0.2422, 0.7573, 0.384], ["In", 0.5078, 0.0204, 0.3952], ["In", 0.7495, 0.2558, 0.3896], ["In", 0.5342, 0.5309, 0.398], ["In", 0.7447, 0.75, 0.4008], ["As", 0.1278, 0.3825, 0.355], ["As", 0.3784, 0.127, 0.3513], ["As", 0.1169, 0.8896, 0.3495], ["As", 0.379, 0.6187, 0.3542], ["As", 0.626, 0.3871, 0.3513], ["As", 0.8725, 0.1249, 0.3533], ["As", 0.6294, 0.8797, 0.3569], ["As", 0.8623, 0.6438, 0.3487], ["In", 0.0053, 0.253, 0.3142], ["In", 0.2527, 0.0028, 0.3122], ["In", 0.0028, 0.7537, 0.3119], ["In", 0.2539, 0.5013, 0.3131], ["In", 0.5038, 0.2547, 0.3132], ["In", 0.7478, 0.9961, 0.3133], ["In", 0.502, 0.7525, 0.3155], ["In", 0.7528, 0.5042, 0.3118], ["As", 0.125, 0.125, 0.2737], ["As", 0.375, 0.375, 0.2737], ["As", 0.125, 0.625, 0.2737], ["As", 0.375, 0.875, 0.2737], ["As", 0.625, 0.125, 0.2737], ["As", 0.875, 0.375, 0.2737], ["As", 0.625, 0.625, 0.2737], ["As", 0.875, 0.875, 0.2737], ["In", 0.0, 0.0, 0.2346], ["In", 0.25, 0.25, 0.2346], ["In", 0.0, 0.5, 0.2346], ["In", 0.25, 0.75, 0.2346], ["In", 0.5, 0.0, 0.2346], ["In", 0.75, 0.25, 0.2346], ["In", 0.5, 0.5, 0.2346], ["In", 0.75, 0.75, 0.2346], ["As", 0.125, 0.375, 0.1955], ["As", 0.375, 0.125, 0.1955], ["As", 0.125, 0.875, 0.1955], ["As", 0.375, 0.625, 0.1955], ["As", 0.625, 0.375, 0.1955], ["As", 0.875, 0.125, 0.1955], ["As", 0.625, 0.875, 0.1955], ["As", 0.875, 0.625, 0.1955], ["In", 0.0, 0.25, 0.1564], ["In", 0.25, 0.0, 0.1564], ["In", 0.0, 0.75, 0.1564], ["In", 0.25, 0.5, 0.1564], ["In", 0.5, 0.25, 0.1564], ["In", 0.75, 0.0, 0.1564], ["In", 0.5, 0.75, 0.1564], ["In", 0.75, 0.5, 0.1564], ["As", 0.125, 0.125, 0.1173], ["As", 0.375, 0.375, 0.1173], ["As", 0.125, 0.625, 0.1173], ["As", 0.375, 0.875, 0.1173], ["As", 0.625, 0.125, 0.1173], ["As", 0.875, 0.375, 0.1173], ["As", 0.625, 0.625, 0.1173], ["As", 0.875, 0.875, 0.1173], ["In", 0.9998, 0.0014, 0.0811], ["In", 0.243, 0.259, 0.0783], ["In", 0.9904, 0.5042, 0.0775], ["In", 0.2515, 0.7494, 0.0815], ["In", 0.503, 0.9977, 0.0794], ["In", 0.7494, 0.2548, 0.0778], ["In", 0.502, 0.4978, 0.0787], ["In", 0.7601, 0.7382, 0.0786], ["As", 0.1154, 0.3835, 0.0395], ["As", 0.3749, 0.1253, 0.0442], ["As", 0.1349, 0.8834, 0.0456], ["As", 0.3668, 0.6209, 0.0431], ["As", 0.6343, 0.3899, 0.0357], ["As", 0.8797, 0.1264, 0.0413], ["As", 0.6334, 0.8692, 0.0424], ["As", 0.8592, 0.6106, 0.0332], ["In", 0.0128, 0.2323, 1.0], ["In", 0.2392, 0.0219, 0.0028], ["In", 0.0146, 0.741, 0.0134], ["In", 0.2276, 0.5273, 0.9996], ["In", 0.5099, 0.2443, 0.0081], ["In", 0.7895, 0.9642, 0.0083], ["In", 0.4926, 0.7513, 0.0087], ["In", 0.6766, 0.5244, 0.9803], ["Nb", 0.9588, 0.811, 0.881], ["O", 0.536, 0.4468, 0.9553], ["O", 0.6341, 0.8707, 0.7806], ["O", 0.6454, 0.3665, 0.7854], ["Nb", 0.0274, 0.5819, 0.8113], ["O", 0.1135, 0.4519, 0.5036], ["O", 0.7663, 0.9058, 0.5149], ["O", 0.5042, 0.9958, 0.848], ["Nb", 0.8213, 0.0087, 0.5483], ["O", 0.0781, 0.8238, 0.8511], ["O", 0.0325, 0.252, 0.7453], ["O", 0.3983, 0.2765, 0.9698], ["O", 0.8715, 0.4119, 0.4088], ["O", 0.5383, 0.9482, 0.701], ["O", 0.8867, 0.4132, 0.8989], ["Nb", 0.388, 0.3237, 0.8744], ["Nb", 0.5463, 0.6623, 0.8546], ["Nb", 0.999, 0.8726, 0.8081], ["Nb", 0.5048, 0.9268, 0.8034], ["Nb", 0.7421, 0.9796, 0.7745], ["O", 0.4361, 0.3, 0.5592], ["Nb", 0.631, 0.2201, 0.7727], ["Nb", 0.4556, 0.556, 0.9364], ["O", 0.3718, 0.1121, 0.5137], ["O", 0.1503, 0.9271, 0.9664], ["O", 0.9374, 0.9411, 0.9064], ["Nb", 0.6275, 0.0812, 0.6957], ["O", 0.3321, 0.6154, 0.9597], ["Nb", 0.1383, 0.0545, 0.4532], ["O", 0.0913, 0.671, 0.4017], ["O", 0.179, 0.8902, 0.524], ["Nb", 0.0998, 0.3036, 0.7795], ["O", 0.9631, 0.9539, 0.5573], ["O", 0.2118, 0.3987, 0.9639], ["O", 0.8651, 0.1417, 0.5772], ["O", 0.5302, 0.7948, 0.8325], ["O", 0.0712, 0.7921, 0.9242], ["O", 0.3959, 0.3258, 0.4192], ["O", 0.706, 0.0894, 0.6568], ["Nb", 0.2619, 0.2629, 0.954], ["O", 0.0142, 0.3762, 0.5648], ["O", 0.1372, 0.6681, 0.9805], ["O", 0.1909, 0.171, 0.4288], ["Nb", 0.105, 0.0202, 0.5473], ["O", 0.3226, 0.0683, 0.9511], ["Nb", 0.3981, 0.9418, 0.9441], ["O", 0.6582, 0.095, 0.8906], ["O", 0.7878, 0.1496, 0.782], ["O", 0.9525, 0.313, 0.9585], ["O", 0.1896, 0.0226, 0.5819], ["O", 0.7688, 0.2107, 0.9349], ["O", 0.725, 0.0046, 0.5842], ["O", 0.6529, 0.2074, 0.7261], ["O", 0.2632, 0.6668, 0.5067], ["O", 0.5092, 0.2664, 0.4868], ["Nb", 0.9707, 0.2543, 0.5954], ["Nb", 0.6842, 0.9302, 0.4736], ["Nb", 0.8586, 0.1198, 0.8288], ["O", 0.3655, 0.4677, 0.9036], ["O", 0.7089, 0.8014, 0.4512], ["O", 0.5913, 0.065, 0.7872], ["O", 0.7443, 0.4457, 0.8529], ["O", 0.9295, 0.5643, 0.8446], ["Nb", 0.2436, 0.5187, 0.4876], ["O", 0.8394, 0.2724, 0.6234], ["Nb", 0.5573, 0.1344, 0.8586], ["O", 0.6292, 0.2232, 0.5956], ["O", 0.7284, 0.0064, 0.7282], ["O", 0.337, 0.4311, 0.8409], ["Nb", 0.2004, 0.7235, 0.9368], ["O", 0.041, 0.2508, 0.8238], ["O", 0.1742, 0.1804, 0.9864], ["O", 0.0429, 0.4528, 0.7846], ["O", 0.3541, 0.9496, 0.6513], ["O", 0.6048, 0.4039, 0.4342], ["Nb", 0.8995, 0.2751, 0.9159], ["O", 0.1975, 0.6191, 0.9037], ["O", 0.8185, 0.1195, 0.5127], ["Nb", 0.3991, 0.0053, 0.6883], ["O", 0.9102, 0.6206, 0.4378], ["Nb", 0.6214, 0.3942, 0.8352], ["O", 0.1345, 0.4214, 0.8681], ["O", 0.4529, 0.1821, 0.8902], ["O", 0.66, 0.2267, 0.8324], ["O", 0.3975, 0.8421, 0.4865], ["O", 0.4592, 0.2614, 0.8301], ["O", 0.3153, 0.8231, 0.9234], ["O", 0.4384, 0.1112, 0.4442], ["Nb", 0.7617, 0.4666, 0.4399], ["O", 0.3581, 0.428, 0.5009], ["O", 0.2367, 0.5187, 0.4434], ["O", 0.603, 0.1378, 0.9795], ["O", 0.2728, 0.7616, 0.4395], ["O", 0.0823, 0.9276, 0.4306], ["O", 0.381, 0.0615, 0.7993], ["O", 0.6952, 0.5886, 0.4141], ["O", 0.47, 0.2336, 0.7659], ["Nb", 0.0012, 0.7357, 0.4341], ["Nb", 0.3479, 0.2235, 0.7946], ["O", 0.6972, 0.6477, 0.8677], ["O", 0.2881, 0.9938, 0.7255], ["O", 0.2659, 0.2313, 0.8432], ["O", 0.9811, 0.0261, 0.8255], ["O", 0.2614, 0.2719, 0.9046], ["Nb", 0.4298, 0.7954, 0.4377], ["O", 0.7627, 0.9844, 0.9563], ["O", 0.602, 0.1755, 0.4088], ["O", 0.7592, 0.0113, 0.8298], ["O", 0.8989, 0.6799, 0.9], ["O", 0.3772, 0.6474, 0.8554], ["O", 0.266, 0.9718, 0.465], ["O", 0.2089, 0.1356, 0.7802], ["O", 0.54, 0.3748, 0.8768], ["O", 0.049, 0.1757, 0.5539], ["O", 0.7604, 0.0394, 0.4527], ["O", 0.791, 0.4852, 0.4823], ["Nb", 0.8647, 0.1733, 0.4695], ["O", 0.5388, 0.9748, 0.9329], ["O", 0.221, 0.2759, 0.5262], ["O", 0.5172, 0.6493, 0.9034], ["O", 0.9685, 0.105, 0.4412], ["O", 0.3998, 0.8853, 0.9882], ["O", 0.898, 0.8342, 0.4115], ["Nb", 0.74, 0.1555, 0.6105], ["O", 0.7489, 0.543, 0.9314], ["Nb", 0.0053, 0.9466, 0.9519], ["O", 0.483, 0.1373, 0.6838], ["O", 0.3961, 0.8599, 0.3954], ["O", 0.1378, 0.9114, 0.7856], ["O", 0.5539, 0.5375, 0.8267], ["O", 0.5633, 0.9941, 0.5016], ["Nb", 0.2287, 0.8043, 0.4884], ["O", 0.8593, 0.1913, 0.8698], ["Nb", 0.4247, 0.0157, 0.4821], ["O", 0.9993, 0.7179, 0.7909], ["Nb", 0.0732, 0.313, 0.525], ["Nb", 0.6702, 0.0883, 0.9404], ["O", 0.0811, 0.7567, 0.4751], ["O", 0.9253, 0.8673, 0.9862], ["O", 0.2567, 0.334, 0.7758], ["Nb", 0.2628, 0.9899, 0.7722], ["O", 0.8773, 0.8304, 0.8421], ["O", 0.9829, 0.0842, 0.9654], ["O", 0.9666, 0.2711, 0.491], ["O", 0.4896, 0.6611, 0.4322], ["Nb", 0.5175, 0.2681, 0.4396], ["O", 0.534, 0.9219, 0.4421], ["O", 0.1664, 0.605, 0.8299], ["O", 0.8804, 0.9106, 0.777], ["Nb", 0.269, 0.5504, 0.8625], ["O", 0.066, 0.2226, 0.6256], ["O", 0.1093, 0.0853, 0.4984], ["O", 0.3785, 0.8744, 0.782], ["O", 0.5578, 0.6471, 0.9732], ["Nb", 0.1295, 0.2767, 0.8648], ["Nb", 0.8092, 0.5569, 0.8888], ["O", 0.0458, 0.2201, 0.9009], ["O", 0.7737, 0.2709, 0.446], ["Nb", 0.3817, 0.2785, 0.5201]]}, "structure_after_r2scan": {"lattice_angstrom": [[12.219, 0.0, 0.0], [0.0, 12.219, 0.0], [0.0, 0.0, 39.061]], "sites_fractional": [["In", 0.9712, 0.9878, 0.3868], ["In", 0.2552, 0.2473, 0.387], ["In", 0.0197, 0.5186, 0.4001], ["In", 0.2478, 0.763, 0.3805], ["In", 0.5033, 0.0058, 0.3935], ["In", 0.7313, 0.2359, 0.3867], ["In", 0.5376, 0.5243, 0.3969], ["In", 0.7622, 0.7292, 0.3998], ["As", 0.1247, 0.3819, 0.3555], ["As", 0.3786, 0.1191, 0.3502], ["As", 0.1191, 0.8893, 0.3448], ["As", 0.3804, 0.6151, 0.3535], ["As", 0.6257, 0.3843, 0.3501], ["As", 0.8677, 0.1258, 0.3494], ["As", 0.6327, 0.8678, 0.3575], ["As", 0.8844, 0.6217, 0.3528], ["In", 0.0052, 0.2567, 0.3138], ["In", 0.2544, 0.0043, 0.3101], ["In", 0.9974, 0.7472, 0.3125], ["In", 0.2515, 0.4988, 0.3135], ["In", 0.501, 0.2523, 0.3132], ["In", 0.741, 0.9889, 0.3131], ["In", 0.502, 0.7514, 0.3157], ["In", 0.7576, 0.5063, 0.3131], ["As", 0.125, 0.125, 0.2737], ["As", 0.375, 0.375, 0.2737], ["As", 0.125, 0.625, 0.2737], ["As", 0.375, 0.875, 0.2737], ["As", 0.625, 0.125, 0.2737], ["As", 0.875, 0.375, 0.2737], ["As", 0.625, 0.625, 0.2737], ["As", 0.875, 0.875, 0.2737], ["In", 0.0, 0.0, 0.2346], ["In", 0.25, 0.25, 0.2346], ["In", 0.0, 0.5, 0.2346], ["In", 0.25, 0.75, 0.2346], ["In", 0.5, 0.0, 0.2346], ["In", 0.75, 0.25, 0.2346], ["In", 0.5, 0.5, 0.2346], ["In", 0.75, 0.75, 0.2346], ["As", 0.125, 0.375, 0.1955], ["As", 0.375, 0.125, 0.1955], ["As", 0.125, 0.875, 0.1955], ["As", 0.375, 0.625, 0.1955], ["As", 0.625, 0.375, 0.1955], ["As", 0.875, 0.125, 0.1955], ["As", 0.625, 0.875, 0.1955], ["As", 0.875, 0.625, 0.1955], ["In", 0.0, 0.25, 0.1564], ["In", 0.25, 0.0, 0.1564], ["In", 0.0, 0.75, 0.1564], ["In", 0.25, 0.5, 0.1564], ["In", 0.5, 0.25, 0.1564], ["In", 0.75, 0.0, 0.1564], ["In", 0.5, 0.75, 0.1564], ["In", 0.75, 0.5, 0.1564], ["As", 0.125, 0.125, 0.1173], ["As", 0.375, 0.375, 0.1173], ["As", 0.125, 0.625, 0.1173], ["As", 0.375, 0.875, 0.1173], ["As", 0.625, 0.125, 0.1173], ["As", 0.875, 0.375, 0.1173], ["As", 0.625, 0.625, 0.1173], ["As", 0.875, 0.875, 0.1173], ["In", 0.0049, 0.9959, 0.0799], ["In", 0.2538, 0.2478, 0.0779], ["In", 0.9907, 0.5066, 0.0777], ["In", 0.253, 0.7492, 0.0796], ["In", 0.4933, 0.0049, 0.0773], ["In", 0.7497, 0.2505, 0.0783], ["In", 0.5023, 0.496, 0.0787], ["In", 0.7623, 0.7363, 0.0781], ["As", 0.1247, 0.3837, 0.0418], ["As", 0.3689, 0.1244, 0.0359], ["As", 0.1359, 0.88, 0.0402], ["As", 0.3613, 0.6092, 0.0416], ["As", 0.625, 0.374, 0.0364], ["As", 0.8757, 0.1184, 0.0408], ["As", 0.6233, 0.8606, 0.0433], ["As", 0.8615, 0.6071, 0.0311], ["In", 0.0023, 0.2506, 0.0067], ["In", 0.214, 0.0255, 0.9951], ["In", 0.0114, 0.7425, 0.0076], ["In", 0.2197, 0.5165, 0.9965], ["In", 0.4854, 0.266, 0.9967], ["In", 0.7719, 0.96, 0.0096], ["In", 0.5018, 0.7246, 0.0082], ["In", 0.6853, 0.4952, 0.9832], ["Nb", 0.9578, 0.7538, 0.8807], ["O", 0.5349, 0.4035, 0.9587], ["O", 0.6105, 0.8577, 0.7781], ["O", 0.6363, 0.3406, 0.785], ["Nb", 0.0406, 0.5825, 0.8146], ["O", 0.0864, 0.4465, 0.5086], ["O", 0.7562, 0.8921, 0.512], ["O", 0.4981, 0.9647, 0.8526], ["Nb", 0.8127, 0.9878, 0.5462], ["O", 0.0709, 0.7754, 0.8452], ["O", 0.0196, 0.2441, 0.7507], ["O", 0.3376, 0.2948, 0.9704], ["O", 0.8884, 0.4188, 0.414], ["O", 0.5331, 0.9143, 0.6968], ["O", 0.903, 0.3858, 0.8989], ["Nb", 0.4077, 0.2912, 0.8743], ["Nb", 0.5678, 0.6358, 0.857], ["Nb", 0.9855, 0.8478, 0.8093], ["Nb", 0.4946, 0.8938, 0.808], ["Nb", 0.7355, 0.9553, 0.7748], ["O", 0.4059, 0.3183, 0.5532], ["Nb", 0.6125, 0.1939, 0.7759], ["Nb", 0.465, 0.5203, 0.9377], ["O", 0.3618, 0.1082, 0.5126], ["O", 0.0995, 0.9418, 0.9586], ["O", 0.9272, 0.8862, 0.905], ["Nb", 0.6153, 0.051, 0.6968], ["O", 0.3358, 0.5762, 0.957], ["Nb", 0.1358, 0.0452, 0.4518], ["O", 0.0969, 0.6912, 0.3989], ["O", 0.188, 0.8822, 0.5271], ["Nb", 0.086, 0.3027, 0.7842], ["O", 0.9545, 0.9372, 0.5562], ["O", 0.1542, 0.4114, 0.9563], ["O", 0.8366, 0.1275, 0.573], ["O", 0.5465, 0.7695, 0.8354], ["O", 0.0938, 0.7534, 0.9112], ["O", 0.3848, 0.3187, 0.4148], ["O", 0.6818, 0.065, 0.6558], ["Nb", 0.2082, 0.2772, 0.9483], ["O", 0.9866, 0.3572, 0.5663], ["O", 0.1402, 0.6614, 0.9753], ["O", 0.1893, 0.1636, 0.4288], ["Nb", 0.0965, 0.0066, 0.5464], ["O", 0.3152, 0.0326, 0.9509], ["Nb", 0.4026, 0.9148, 0.9436], ["O", 0.6697, 0.0726, 0.8878], ["O", 0.7818, 0.1098, 0.7815], ["O", 0.9248, 0.3106, 0.9641], ["O", 0.1807, 0.0265, 0.5803], ["O", 0.75, 0.2122, 0.9307], ["O", 0.7127, 0.9765, 0.5818], ["O", 0.6395, 0.1727, 0.7299], ["O", 0.2355, 0.6485, 0.5028], ["O", 0.4848, 0.2692, 0.4838], ["Nb", 0.9418, 0.2329, 0.595], ["Nb", 0.6776, 0.9207, 0.4699], ["Nb", 0.8408, 0.0953, 0.8323], ["O", 0.39, 0.4349, 0.901], ["O", 0.71, 0.7956, 0.4471], ["O", 0.5814, 0.0472, 0.7975], ["O", 0.7722, 0.4261, 0.8504], ["O", 0.9529, 0.5782, 0.8526], ["Nb", 0.196, 0.5083, 0.4831], ["O", 0.8099, 0.2426, 0.6227], ["Nb", 0.5701, 0.0992, 0.8535], ["O", 0.601, 0.1885, 0.5925], ["O", 0.7163, 0.9749, 0.7282], ["O", 0.3611, 0.394, 0.8383], ["Nb", 0.2105, 0.6883, 0.9308], ["O", 0.048, 0.2264, 0.8263], ["O", 0.1384, 0.1771, 0.9801], ["O", 0.0292, 0.4491, 0.7899], ["O", 0.3438, 0.932, 0.6497], ["O", 0.5955, 0.3882, 0.432], ["Nb", 0.8964, 0.2479, 0.9222], ["O", 0.2231, 0.5796, 0.898], ["O", 0.8213, 0.0965, 0.5089], ["Nb", 0.3897, 0.9701, 0.6889], ["O", 0.9223, 0.6473, 0.4379], ["Nb", 0.6448, 0.3751, 0.8349], ["O", 0.1508, 0.399, 0.8603], ["O", 0.4762, 0.1586, 0.8902], ["O", 0.6861, 0.2025, 0.8312], ["O", 0.396, 0.8322, 0.4874], ["O", 0.4734, 0.215, 0.8292], ["O", 0.3205, 0.7947, 0.9228], ["O", 0.4304, 0.1015, 0.4435], ["Nb", 0.7602, 0.4439, 0.4389], ["O", 0.3099, 0.4125, 0.4885], ["O", 0.1467, 0.5072, 0.4392], ["O", 0.5728, 0.1472, 0.9707], ["O", 0.2744, 0.7464, 0.4404], ["O", 0.0906, 0.9299, 0.4225], ["O", 0.375, 0.0221, 0.8015], ["O", 0.6993, 0.5697, 0.4129], ["O", 0.4549, 0.2018, 0.7657], ["Nb", 0.0103, 0.7628, 0.4312], ["Nb", 0.3359, 0.1856, 0.7958], ["O", 0.7151, 0.6192, 0.8703], ["O", 0.2875, 0.9405, 0.7268], ["O", 0.2746, 0.1993, 0.8439], ["O", 0.963, 0.0006, 0.8224], ["O", 0.2738, 0.258, 0.9023], ["Nb", 0.4261, 0.7836, 0.4384], ["O", 0.7559, 0.9941, 0.9573], ["O", 0.5872, 0.1642, 0.406], ["O", 0.7452, 0.9821, 0.8329], ["O", 0.8981, 0.6457, 0.9109], ["O", 0.4001, 0.6156, 0.8514], ["O", 0.2624, 0.9609, 0.4645], ["O", 0.2159, 0.0961, 0.7767], ["O", 0.5625, 0.348, 0.874], ["O", 0.0261, 0.1601, 0.5523], ["O", 0.7508, 0.0325, 0.4489], ["O", 0.7891, 0.4779, 0.4802], ["Nb", 0.8587, 0.1576, 0.4663], ["O", 0.5406, 0.96, 0.9305], ["O", 0.1961, 0.2627, 0.5221], ["O", 0.5263, 0.6145, 0.9041], ["O", 0.9651, 0.0933, 0.4389], ["O", 0.4152, 0.8553, 0.9858], ["O", 0.8985, 0.8475, 0.4077], ["Nb", 0.7135, 0.1245, 0.608], ["O", 0.7429, 0.4986, 0.9324], ["Nb", 0.957, 0.9543, 0.9476], ["O", 0.4677, 0.106, 0.6892], ["O", 0.3914, 0.8572, 0.3967], ["O", 0.1254, 0.8854, 0.7864], ["O", 0.58, 0.5169, 0.8266], ["O", 0.56, 0.9914, 0.4997], ["Nb", 0.23, 0.7982, 0.4902], ["O", 0.8784, 0.1584, 0.8733], ["Nb", 0.4197, 0.0099, 0.482], ["O", 0.992, 0.6955, 0.7875], ["Nb", 0.0486, 0.2966, 0.526], ["Nb", 0.6526, 0.083, 0.9371], ["O", 0.0824, 0.7921, 0.4738], ["O", 0.9054, 0.8699, 0.9866], ["O", 0.2428, 0.3013, 0.7794], ["Nb", 0.2592, 0.9458, 0.7736], ["O", 0.8728, 0.801, 0.8438], ["O", 0.9414, 0.1015, 0.9448], ["O", 0.9545, 0.261, 0.4889], ["O", 0.4903, 0.6524, 0.431], ["Nb", 0.5023, 0.2612, 0.4367], ["O", 0.5294, 0.9126, 0.4419], ["O", 0.1923, 0.5822, 0.8238], ["O", 0.8598, 0.8717, 0.7768], ["Nb", 0.2913, 0.52, 0.8569], ["O", 0.0366, 0.191, 0.6242], ["O", 0.097, 0.0646, 0.4973], ["O", 0.3678, 0.832, 0.7882], ["O", 0.5611, 0.6122, 0.973], ["Nb", 0.1393, 0.2562, 0.8662], ["Nb", 0.8214, 0.5206, 0.8936], ["O", 0.0724, 0.2334, 0.9094], ["O", 0.7712, 0.2601, 0.4414], ["Nb", 0.3563, 0.2751, 0.5152]]}, "definitions": "The barrier for holes is the channel's valence edge less the insulator's, and that for electrons is the insulator's conduction edge less the channel's. By our own rule, the glass's valence edge passes over one filled level for every 20 anions, which in oxides usually puts it 0.2 to 0.7 eV under the highest, and with nitrogen can put it further. Its conduction edge passes over up to as many empty levels that are spread over fewer than ten atoms.", "run_times": ["r²SCAN and HSE06 on the channel's crystal in our DFT code (8 atoms): 52 s on 16 vCPUs (AMD EPYC).", "melt, quench and vibrations of the glass with PET-MAD, 6 runs (98 atoms): 1,696 to 1,790 s each on 4 vCPUs (Intel Xeon).", "r²SCAN relaxation of the glass in our DFT code, 6 runs (98 atoms): 217 to 749 s each on 16 vCPUs (AMD EPYC, Intel Xeon).", "levels of the glass in our DFT code, once with HSE06 and twice with dielectric-dependent PBE0, 6 runs (98 atoms): 242 to 459 s each on 16 vCPUs (AMD EPYC).", "melt and quench of the insulator on the channel with PET-MAD, 10 runs (247 atoms): 518 to 1,305 s each on 16 vCPUs (AMD EPYC, Intel Xeon).", "r²SCAN relaxation of the stack in our DFT code, 10 runs (247 atoms): 388 to 984 s each on 16 vCPUs (AMD EPYC, Intel Xeon)."]}